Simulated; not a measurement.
{"formula": "Na3NdSc2Te6", "space_group": "C2/m", "property": "point defect", "of": {"defect": "Nd on Na's site", "site": ["Na", "2a", 0, 0, 0]}, "method": {"name": "HSE06 supercell at one k-point, with the atoms held where r²SCAN+rVV10 left them after a search in PBEsol, and corrected for its size, with the 4f electrons of Nd held in the core, as many as Nd³⁺ has", "program": "VASP 6.6.1, with our DFT code for the band gap and the permittivities, and pydefect 0.10.1 for the correction", "known_error": "This sort of defect wasn't checked systematically, but donors' levels deeper than 0.1 eV were 0.3 eV from measured ones on average, and anion vacancies' 0.5 eV; any level at which the 4f shell of Nd gains or loses an electron is missing, and so is any charge that needs one."}, "notes": ["Charges from +2 to 0 were calculated, in a supercell of 48 atoms whose images lie 11.7 Å apart. There, at one mean-value k-point, away from Γ, VASP relaxed eleven defect structures with PBEsol, and then, with r²SCAN+rVV10, the best at each charge that the defect held. A relaxation stops, often at its first step in the second functional, once it is predicted to gain under 4 meV more in the first or 8 meV in the second, and that gain is counted. One that runs out of steps may have up to 50 meV left. The size correction (after Kumagai and Oba) uses a static permittivity of 10.4 to 19.8 by axis. Of two sites it is on the one that is lowest at a charge of +2, by 0.03 eV in PBEsol. Its other charges were started only there, and on another site its levels may differ.", "Only the nearest neighbours are listed, so longer bonds may be left out.", "A shallow level's depth isn't the hybrid's own, since the model takes its mass and permittivity from the study in r²SCAN.", "The remaining notes are on the crystal's structure and ground state.", "Nd is calculated as trivalent, with its 4f electrons held in the core, so their moment and levels are left out. Its PAW file is pslibrary's, regenerated with an added f projector that was set by agreement with VASP.", "Without spin–orbit coupling, a narrow gap in r²SCAN+rVV10 of a compound of Sb, Te, Hg or Tl can be too wide as well as too narrow.", "With spin–orbit coupling a gap in r²SCAN+rVV10 is usually too narrow, so it needn't be nearer the real one than the gap without.", "The ground state's values with spin–orbit coupling are our DFT code's without it, plus the changes that VASP finds in r²SCAN, since our DFT code can't add it with our PAW files that hold 4f electrons in the core."], "caution": "Some of these results are doubtful; see the notes after them.", "values": {"host_band_gap_eV": 1.52, "stable_charges": [2, 1, 0], "further_charges_may_be_stable": true, "transition_levels": [{"charges": "+2/+1", "above_valence_band_eV": 1.4, "below_conduction_band_eV": 0.12, "kind": "shallow donor"}, {"charges": "+1/0", "above_valence_band_eV": 1.49, "below_conduction_band_eV": 0.03, "kind": "shallow donor"}]}, "structure": {"cell": {"a": 7.481, "b": 12.965, "c": 7.824, "beta": 108.7}, "sites": [["Na", "2a", 0, 0, 0], ["Na", "4g", 0, 0.3402, 0], ["Nd", "2d", 0, 0.5, 0.5], ["Sc", "4h", 0, 0.1679, 0.5], ["Te", "4i", 0.2237, 0, 0.7283], ["Te", "8j", 0.2468, 0.1761, 0.2702]], "relaxed_in": "r²SCAN+rVV10", "starting_structure": "a calculated one from the Alexandria database"}, "ground_state": {"method": "r²SCAN+rVV10", "program": "our DFT code", "energy_above_hull_meV_per_atom": 12, "magnetic_order_without_4f_moments": "none"}, "notes_on_the_results": {"notes": ["VASP then ran HSE06 on two of the defect's structures and on the perfect cell, with the atoms held. Those are the states that were stable in r²SCAN or might become so, and the hybrid hasn't tested any other charge. The valence-band top is the perfect cell's highest level, moved by r²SCAN's step from its k-point to the true top, and the gap of 1.5 eV is HSE06's by our DFT code. These values leave out spin–orbit coupling, which narrows the ground state's gap by 0.28 eV. The 4f electrons of Nd are held in the core, so any band edge, level or trapping that they would bring is left out.", "As the Fermi level rises through the gap, the defect's charge goes from +2 to +1, then 0. (+2/+1) is shallow: no deeper state of its electron was found, and a hydrogen-like model with a calculated band mass of 0.55 free-electron masses binds it by roughly 0.12 eV. (+1/0) is shallow: no deeper state of its electron was found, and a hydrogen-like model with a calculated band mass of 0.55 free-electron masses binds it by roughly 0.03 eV. No negative state was found to be stable in the gap.", "Counting from the valence-band top, the study from r²SCAN+rVV10's energies, in the same gap, has (+2/+1) shallow, about 0.12 eV from the conduction-band bottom by a hydrogen-like model; (+1/0) shallow, about 0.03 eV from the conduction-band bottom by a hydrogen-like model.", "At a charge of +2, it has 6 Te at 3.12 to 3.18 Å, where Na had 6 Te at 3.10 to 3.25 Å.", "In HSE06 some of the charge is in a band at a charge of +1, so that state is left out.", "No run was made at a negative charge, since the search stops where PBEsol shows no level of the defect's own for more electrons, so such a state isn't ruled out.", "These further numbers aren't settled. A state at a charge of +1 isn't counted, since some of the charge is in a band. If it is counted, then by HSE06's own states, at +2 and +1, (+2/+1) lies 0.44 eV below the conduction-band bottom. The energy of so spread an electron depends on the cell. At its one k-point, the perfect crystal's lowest empty level lies 0.11 eV above the conduction-band bottom, and the electron gains up to 0.09 eV by exchange with itself.", "The remaining notes are on the crystal's structure and ground state.", "The ground state's band edges weren't searched for again with spin–orbit coupling, so its gap with that may be too wide."]}, "run_times": {"this_property": ["Our DFT code, r²SCAN single point, 2 runs (12 atoms): 13 s (3×3×3 k-mesh) and 31 s (108 k-points) on 4 vCPUs (Intel Xeon).", "Our DFT code, r²SCAN single point with band energies (12 atoms, 3×3×3 k-mesh, bands at 69 k-points): 12 s on 16 vCPUs (Intel Xeon).", "Our DFT code, r²SCAN single point with band energies, 3 runs (12 atoms): from 18 s (3×3×3 k-mesh, bands at 15 k-points) to 25 s (3×3×3 k-mesh, bands at 32 k-points) on 4 vCPUs (Intel Xeon), summing to 62 s.", "Our DFT code, HSE06 single point with band energies (12 atoms, 45 k-points, bands at 4 k-points): 3.9 min on 16 vCPUs (Intel Xeon).", "Our DFT code, r²SCAN DFPT Γ-point phonons, permittivity and Born charges with their ground state (12 atoms, 45 k-points, 96-point k-mesh for the field's response in a reduced basis): 13 min on 16 vCPUs (AMD EPYC).", "Our DFT code, r²SCAN DFPT permittivity and Born charges with their ground state (12 atoms, 180 k-points, 640-point k-mesh for the field's response in a reduced basis): 23 min on 16 vCPUs (Intel Xeon).", "pydefect, finite-size charge corrections, 9 runs: 2 to 5 s each on 4 vCPUs, summing to 31 s.", "Its runs, timed or not, include those on the perfect crystal, and the semilocal search for the defect's structures."]}}